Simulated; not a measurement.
{"formula": "Hf4SnPN2", "space_group": "P-6m2", "property": "Mössbauer parameters", "of": {"nucleus": "119Sn"}, "method": {"name": "r²SCAN", "program": "dft", "known_error": "In our tests its isomer shifts missed 27 measured ones by 0.12 mm/s on average, and its splittings were typically a quarter off, and too large for tin(II)."}, "notes": ["The parameters are for atoms at rest. Velocities are for the γ ray of 23.87 keV. The splitting has the sign of eQVzz, for the excited level's tabulated quadrupole moment Q of −132 mb (Stone, IAEA, INDC(NDS)-0833, 2021).", "The isomer shift is against CaSnO₃ or SnO₂, from the density at the nucleus by a straight line that is fitted to the measured shifts of 27 sites. How well it ranks similar crystals hasn't been tested.", "Spin–orbit coupling is left out, which can move the gradients at and beside Hf and Sn. In our tests it moved some heavy elements' by next to nothing, and Bi's in Bi₂Se₃ by over half."], "structure": {"cell": {"a": 3.326, "c": 13.05}, "sites": [["Hf", "2g", 0, 0, 0.3652], ["Hf", "2h", "1/3", "2/3", 0.1786], ["Sn", "1a", 0, 0, 0], ["P", "1d", "1/3", "2/3", 0.5], ["N", "2i", "2/3", "1/3", 0.2707]], "relaxed_in": "r²SCAN", "starting_structure": "a calculated one from the Open Quantum Materials Database"}, "values": {"sites": {"Sn": {"isomer_shift_mm_per_s": 1.95, "quadrupole_splitting_mm_per_s": 1.89, "Vzz_1e21_V_per_m2": -22.8, "asymmetry": 0, "Vzz_axis": "along c"}}}, "ground_state": {"method": "r²SCAN", "program": "dft", "energy_above_hull_meV_per_atom": 111, "magnetic_order": "none"}, "notes_on_the_results": {"notes": ["At Sn, a coarser mesh of k-points changes the quadrupole splitting by 0.12 mm/s.", "By Löwdin's projections, Sn's valence shell holds 1.36 s and 2.87 p electrons, of which the p orbital along the axis of Vzz holds 1.17 electrons, and the two across it 0.85 each on average. These counts move charge from anions to cations, so they compare only between sites with like neighbours, and to about 0.03 electron. In our tests such counts followed large changes of a gradient, but not always those of about 10%. In a few test crystals an s electron was worth about +3.6 mm/s of shift, and a p electron −0.4."]}, "run_times": {"this_property": ["r²SCAN single point with electric field gradients (8 atoms, 4,375 k-points): 23 s on 16 vCPUs (AMD EPYC).", "r²SCAN single point with electric field gradients (8 atoms, 1,805 k-points): 35 s on 4 vCPUs (AMD EPYC).", "r²SCAN single point (8 atoms, 900 k-points): 41 s on 4 vCPUs (AMD EPYC).", "Together these used 11 vCPU-minutes."]}}